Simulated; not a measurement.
{"formula": "Ba2Zn", "space_group": "Cmc2_1", "property": "magnetic ground state among collinear orders", "method": {"name": "r²SCAN", "program": "dft", "known_error": "On metals with no moment on V to Ni or in an f shell in our tests, it told rightly whether a magnet has a net moment or is an antiferromagnet in 4 of 7, gave moments to 7 of 18 that have no magnetic order, and made weak magnets' moments several times too large. Its competing phases and elements may have used any of our builds. Put on one zero, their energies agreed within 0.13 meV per atom in nine of ten, but about one magnetic run in fifty ended in another state."}, "notes": ["The moments are spins alone, and a site's is that within a sphere whose radius is about 0.4 of its atom's shortest bond.", "A label such as Ba1 counts that element's sites, in the structure's order."], "caution": "Some of these results are doubtful; see the notes after them.", "structure": {"cell": {"a": 4.357, "b": 15.562, "c": 8.065}, "sites": [["Ba", "4a", 0, 0.0249, 0], ["Ba", "4a", 0, 0.2792, 0.1568], ["Zn", "4a", 0, 0.3881, 0.7822]], "relaxed_in": "r²SCAN", "starting_structure": "a calculated one from the Alexandria database"}, "values": {"magnetic_order": "antiferromagnetic", "kind_of_order_is_decided_in_this_method": true, "net_moment_μB_per_formula_unit": 0.0, "site_moments_μB": {"Ba1": [0.02, -0.02], "Ba2": [0.05, -0.05], "Zn": [0.07, -0.07]}, "list_of_orders": [{"order": "spins opposed in half of the Ba1–Zn pairs at 3.40 Å", "energy_meV_per_magnetic_atom": -8.4}, {"order": "parallel spins", "energy_meV_per_magnetic_atom": 0}, {"order": "spins opposed in none of the Ba2–Zn pairs at 3.46 Å and all at 3.52 Å", "energy_meV_per_magnetic_atom": 2.9}]}, "ground_state": {"method": "r²SCAN", "program": "dft", "energy_above_hull_meV_per_atom": null}, "notes_on_the_results": {"notes": ["By their coarse meshes of k-points, the list's energies can be several meV off.", "The crystal lies 47 meV per atom above another structure of this formula, one from the Materials Project in space group I4/mmm.", "Spins are parallel out to 4.36 Å, and opposed in all of the Zn–Zn pairs at 5.33 Å and in none at 6.28 Å. Each spin is spread over several atoms or lies between them. The spin density's absolute value adds up to 0.96 μB per formula unit, and the moments within atomic spheres, without their signs, to 0.14. The state that counts as parallel spins has a net moment of 0.19 μB per formula unit, though part of that state's own spin density is opposed, so that its absolute value adds up to 0.67. DFT often gives a metal weak moments that the real one lacks, so this one's may not be real.", "This is the lowest state found from 13 collinear starts. The list's distances and energies, per Zn, are from rougher runs with fewer k-points, on the structure relaxed from parallel spins. The order that ends lowest has all of Ba2–Zn at 3.46 Å and all at 3.52 Å opposed. With the two compared states relaxed and with the full k-points, this state lies 17.8 meV per Zn below parallel spins. Most of the moment lies outside the spheres of the atoms that count as magnetic, so these energies aren't couplings between those atoms' spins. The list leaves out the starts that lost their opposed spins, or that were compared only on other k-points, and some higher states. With the full k-points, the start that is lowest in the list ends 12.2 meV per Zn above this order, before either is relaxed."]}}